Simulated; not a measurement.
{"formula": "CaRuGe2", "space_group": "P2_1/m", "property": "Bader charges", "method": {"name": "r²SCAN, with Bader's analysis of the density", "program": "our DFT code", "known_error": "In our tests on over 100 crystals, our DFT code's and VASP's mean charges of an element differed by 0.01 e in the median, and by about 0.3 e at most, in perchlorates, where our DFT code's match a calculation with all the electrons."}, "notes": ["Sites are numbered by element in the order of the structure's list, and are given only where an element's atoms differ by 0.05 e or more.", "A Bader charge is not an oxidation state: in a salt it's usually smaller, and in an alloy it also counts how the atoms share the space.", "Our own script averages the atoms' charges, and gives any maximum of the density on a bond between two like atoms of a non-metal or metalloid to those atoms.", "Electrons between the atoms, as in an electride, count as an atom's unless the density has a maximum there."], "structure": {"cell": {"a": 4.625, "b": 4.142, "c": 8.46, "beta": 102.54}, "sites": [["Ca", "2e", 0.083, 0.25, 0.2016], ["Ru", "2e", 0.3781, 0.25, 0.6146], ["Ge", "2e", 0.4645, 0.25, 0.9062], ["Ge", "2e", 0.8242, 0.25, 0.5128]], "relaxed_in": "r²SCAN", "starting_structure": "a calculated one from the Alexandria database"}, "values": {"mean_charges_e": {"Ca": 1.4, "Ru": -0.68, "Ge": -0.36}, "charges_of_unlike_sites_e": {"Ge1": -0.7, "Ge2": -0.02}, "mean_basin_volumes_Å3": {"Ca": 14.3, "Ru": 20.9, "Ge": 22.0}}, "ground_state": {"method": "r²SCAN", "program": "our DFT code", "energy_above_hull_meV_per_atom": 30, "magnetic_order": "none"}, "run_times": {"this_property": ["Our DFT code, r²SCAN single point with Bader charges (8 atoms, 528 k-points): 13 s on 16 vCPUs (AMD EPYC)."]}}